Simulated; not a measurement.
{"formula": "C8H24Ge4MnN2S10", "space_group": "I-4", "property": "magnetic ground state among collinear orders", "method": {"name": "r²SCAN+rVV10", "program": "dft", "known_error": "On insulators without a U in our tests, it told rightly whether a magnet has a net moment or is an antiferromagnet in 124 of 135, missed measured ordered moments by 0.4 μB on average, and gave an order to 9 of 22 that really have none. Its competing phases and elements may have used one too. Put on one zero, their energies agreed within 0.13 meV per atom in nine of ten, but about one magnetic run in fifty ended in another state."}, "notes": ["The moments are spins alone, and a site's is that within a sphere whose radius is about 0.4 of its atom's shortest bond.", "Without a U, the gap in r²SCAN+rVV10 of a compound with moments on an open d shell can be several times too narrow."], "caution": "Some of these results are doubtful; see the notes after them.", "values": {"magnetic_order": "antiferromagnetic", "kind_of_order_is_decided_in_this_method": true, "net_moment_μB_per_formula_unit": 0.0, "site_moments_μB": {"Mn": [4.21, -4.21]}, "list_of_orders": [{"order": "the ground state's order (spins opposed in none of the Mn–Mn pairs at 9.40 Å and all at 9.73 Å)", "energy_meV_per_magnetic_atom": -1.6}, {"order": "spins opposed in all of the Mn–Mn pairs at 9.40 Å and half at 9.73 Å", "energy_meV_per_magnetic_atom": -1.6}, {"order": "spins opposed in half of the Mn–Mn pairs at 9.40 Å and half at 9.73 Å", "energy_meV_per_magnetic_atom": -1.2}, {"order": "parallel spins", "energy_meV_per_magnetic_atom": 0}]}, "structure": {"cell": {"a": 9.403, "c": 14.201}, "sites": [["N", "2a", 0, 0, 0], ["N", "2c", 0, 0.5, 0.25], ["H", "8g", 0.0386, 0.1485, 0.1053], ["H", "8g", 0.0812, 0.1392, 0.8967], ["H", "8g", 0.0577, 0.3578, 0.1444], ["H", "8g", 0.0561, 0.7148, 0.2342], ["H", "8g", 0.0974, 0.3723, 0.3532], ["H", "8g", 0.0834, 0.7934, 0.016], ["Mn", "2b", 0, 0, 0.5], ["Ge", "8g", 0.0734, 0.3233, 0.6606], ["C", "8g", 0.0345, 0.6237, 0.189], ["C", "8g", 0.0503, 0.8814, 0.0608], ["S", "4f", 0, 0.5, 0.5659], ["S", "8g", 0.1076, 0.7562, 0.7477], ["S", "8g", 0.1679, 0.1555, 0.5778]], "relaxed_in": "r²SCAN+rVV10", "starting_structure": "a calculated one from the Materials Project"}, "ground_state": {"method": "r²SCAN+rVV10", "program": "dft", "energy_above_hull_meV_per_atom": 52}, "notes_on_the_results": {"notes": ["By their coarse meshes of k-points, the list's energies can be several meV off.", "Spins are parallel out to 9.40 Å, and opposed in all of the Mn–Mn pairs at 9.73 Å and in none at 13.30 Å. The spins form alternating (001) layers, 7.1 Å apart. With its spins parallel, the net moment is 5.00 μB per formula unit, which counts the spin outside the spheres too. The spins lie 9.4 Å or more apart and hardly couple, so they would be paramagnetic at all but the lowest temperatures.", "This is the lowest state found from four collinear starts. The list's distances and energies, per Mn, are from rougher runs with fewer k-points, on the structure relaxed from parallel spins. With the full k-points, and relaxed only where that promised a gain, this state lies 1.6 meV per Mn below parallel spins. Relaxing this order promised next to no gain, so its structure is the one to which the parallel start relaxed.", "Holding a net 1 μB per Mn in place of 5 costs 2.1 eV with no atom moved, so that wasn't relaxed. Holding a net 3 μB per Mn in place of 5 costs 1.6 eV with no atom moved, so that wasn't relaxed."]}}